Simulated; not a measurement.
{"formula": "Ag3BeF5", "space_group": "I4/mcm", "property": "elastic stiffness", "method": {"name": "r²SCAN, from the stresses under strains of about 1% with the atoms relaxed, at 0 K", "program": "dft", "known_error": "In our tests of r²SCAN on semiconductors and insulators without moments, the bulk modulus was typically 6% from the measured one (167 crystals), and the shear modulus 4%, mostly too high (57)."}, "notes": ["The constants are the independent ones, in Voigt's notation, with x along a and y in the plane of a and b.", "The first three moduli are a polycrystal's, as Hill's means of Reuss's and Voigt's bounds, and they give the sound speeds and the Debye temperature. The hydrostatic bulk modulus is a single crystal's, in the limit of zero pressure. The minimum conductivity is Cahill's estimate of what vibrations alone would carry in the same solid fully disordered, at high temperature, and isn't the crystal's.", "An elastically stable crystal can still have unstable vibrations.", "The remaining notes are on the crystal's structure and ground state.", "r²SCAN puts Cu's and Ag's filled d levels too high, so such a compound's gap is typically 1 to 2 eV too narrow, and can close."], "structure": {"cell": {"a": 6.375, "c": 11.058}, "sites": [["Ag", "4a", 0, 0, 0.25], ["Ag", "8h", 0.1643, 0.6643, 0], ["Be", "4b", 0, 0.5, 0.25], ["F", "4c", 0, 0, 0], ["F", "16l", 0.1377, 0.6377, 0.3338]], "relaxed_in": "r²SCAN", "starting_structure": "a calculated one from the Alexandria database"}, "values": {"bulk_modulus_GPa": 71.8, "shear_modulus_GPa": 14.3, "young_modulus_GPa": 40.1, "poisson_ratio": 0.41, "elastically_stable": true, "elastic_constants_GPa": {"C11": 90.6, "C12": 62.9, "C13": 63.2, "C33": 86.3, "C44": 16.6, "C66": 12.6}, "density_g_per_cm3": 6.32, "hydrostatic_bulk_modulus_GPa": 71.8, "bulk_modulus_bounds_GPa": [71.8, 71.8], "shear_modulus_bounds_GPa": [14.1, 14.4], "universal_anisotropy_index": 0.09, "bulk_over_shear_modulus": 5.04, "young_moduli_along_x_y_z_GPa": [38.1, 38.1, 34.3], "linear_compressibilities_along_x_y_z_per_TPa": [4.39, 4.39, 5.15], "longitudinal_sound_speed_km_per_s": 3.79, "transverse_sound_speed_km_per_s": 1.5, "mean_sound_speed_km_per_s": 1.7, "debye_temperature_K": 218, "minimum_lattice_thermal_conductivity_W_per_m_K": 0.7}, "ground_state": {"method": "r²SCAN", "program": "dft", "energy_above_hull_meV_per_atom": 2, "magnetic_order": "none"}, "run_times": {"this_property": ["r²SCAN relaxation in a fixed cell for the elastic constants, 5 runs (18 atoms, 5×5×5 k-mesh): from 7 s (1 step) to 28 s (4 steps) on 16 vCPUs (Intel Xeon), summing to 95 s."]}}